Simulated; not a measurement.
{"formula": "Zr5Co2Bi", "space_group": "I4/mcm", "property": "orbital make-up of the electronic states", "method": {"name": "r²SCAN, with Löwdin's projections of the states", "program": "our DFT code", "known_error": "In our tests on 61 crystals, our DFT code and VASP agreed within 0.05 eV on a centre and 1 point on a share nine times in ten, but another choice of orbitals often changes a share by 10 to 60% of itself, and typically moves a centre by 0.1 eV, or by 0.3 for an early metal's d and 0.7 for a metal's p."}, "notes": ["Our DFT code projects the states on free atoms' orbitals, made orthogonal by Löwdin's method, and our own script averages over energy, so counts and shares are approximate.", "A shell's centre is the mean energy of the middle 80% of its filled states, over all its element's atoms, and its marks are the means around their 10% and 90% points. Its count includes its share of the bonds, so a formally empty shell has one too.", "Energies are from the Fermi level, and states are counted down to −12 eV, or −17 for Zr 4d, Bi 6s and Bi 6p. A shell may have gaps between its marks, so its centre is a mean and needn't be a level. Weight in a distant band can pull a mark far out, and the centre too.", "Densities of states are of both spins, and are converged to about 5%, except beside narrow peaks and in dips. Those at the Fermi level are averaged over about 0.1 eV, so beside a steep edge they take in its tail.", "The rest of the states lies in shells that aren't named, such as most elements' outer s, or in no orbital, as between the atoms. Most metals' empty p shells aren't projected on, so their neighbours' counts and shares take in part of that weight.", "These states are calculated without spin–orbit coupling, which would split Bi 6p.", "The remaining notes are on the crystal's structure and ground state.", "r²SCAN puts the magnetic metals Cr, Fe and Co too low in energy beside many of their compounds, so one that has been made can seem unstable, most of all where that element is among its competing phases."], "caution": "The crystal's structure or ground state is in some doubt; see the notes after the results.", "values": {"filled_shells": {"Zr 4d": {"electrons_per_atom": 3.1, "centre_eV": -1.84, "lower_mark_eV": -3.9, "upper_mark_eV": -0.3}, "Co 3d": {"electrons_per_atom": 7.8, "centre_eV": -2.03, "lower_mark_eV": -2.9, "upper_mark_eV": -1.0}, "Bi 6s": {"electrons_per_atom": 1.6, "centre_eV": -11.73, "lower_mark_eV": -11.9, "upper_mark_eV": -9.5}, "Bi 6p": {"electrons_per_atom": 3.7, "centre_eV": -3.43, "lower_mark_eV": -4.8, "upper_mark_eV": -1.3}}, "states_at_the_fermi_level_per_eV_per_atom": 0.97, "mean_states_per_eV_per_atom_in_ranges_from_the_fermi_level": {"−1.5 to 0 eV": 1.03, "−0.3 to 0 eV": 0.95, "0 to 0.3 eV": 1.24, "0 to 1.5 eV": 1.01}, "shares_at_the_fermi_level_percent": {"Zr 4d": 69, "Co 3d": 18, "Bi 6p": 2, "the rest": 12}, "states_at_the_fermi_level_per_eV_per_atom_of_its_element": {"Zr 4d": 1.07, "Co 3d": 0.68, "Bi 6s": 0.019, "Bi 6p": 0.13}}, "structure": {"cell": {"a": 7.119, "c": 12.995}, "sites": [["Zr", "4c", 0, 0, 0], ["Zr", "16l", 0.1575, 0.6575, 0.1265], ["Co", "8h", 0.3666, 0.8666, 0], ["Bi", "4a", 0, 0, 0.25]], "relaxed_in": "r²SCAN", "starting_structure": "a calculated one from the Alexandria database"}, "ground_state": {"method": "r²SCAN", "program": "our DFT code", "energy_above_hull_meV_per_atom": 89, "magnetic_order": "antiferromagnetic", "kind_of_order_is_decided_in_this_method": false}, "notes_on_the_results": {"notes": ["Within 1.5 eV of the Fermi level the density of states, per eV and atom and averaged over about 0.1 eV, is highest (1.35) at +0.15 eV. Within 1.5 eV of the Fermi level it is lowest (0.51) at the upper end of that range.", "The remaining notes are on the crystal's structure and ground state.", "The magnetic order is undecided, since the lowest states are too close to rank with confidence. DFT often gives a metal weak moments that the real one lacks, so this one's may not be real."]}, "run_times": {"this_property": ["Our DFT code, r²SCAN single point with density of states (32 atoms, 75 k-points, 405-point k-mesh for the density of states, spin-polarised): 4.0 min on 16 vCPUs (Intel Xeon)."]}}